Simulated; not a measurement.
{"formula": "La6Ge3Se14", "space_group": "P3", "property": "spin–orbit splittings at the band edges", "method": {"name": "r²SCAN with spin–orbit coupling", "program": "dft", "known_error": "In our tests on 11 semiconductors with no atom heavier than tellurium, r²SCAN's split-off energies were typically 5% under the measured ones (in Carrier and Wei, arXiv:cond-mat/0403409), while its gaps are usually too narrow, and its spin splittings have had only one test against measurement (Sakano et al., arXiv:1205.3005)."}, "notes": ["The bands, and so the gap, were made self-consistent with spin–orbit coupling, with no atom moved.", "Coordinates of k are in the reciprocal axes of the conventional cell.", "The remaining notes are on the crystal's structure and ground state.", "The gap in r²SCAN+rVV10 is typically 20 to 30% too narrow, by our tests."], "structure": {"cell": {"a": 10.781, "c": 6.103}, "sites": [["La", "3d", 0.0237, 0.4615, 0], ["La", "3d", 0.308, 0.2038, 0.5063], ["Ge", "1a", 0, 0, 0.0924], ["Ge", "1b", "1/3", "2/3", 0.5847], ["Ge", "1c", "2/3", "1/3", 0.2423], ["Se", "1a", 0, 0, 0.7119], ["Se", "1b", "1/3", "2/3", 0.2049], ["Se", "3d", 0.0835, 0.2312, 0.2436], ["Se", "3d", 0.1857, 0.75, 0.7382], ["Se", "3d", 0.4103, 0.2423, 0.9922], ["Se", "3d", 0.5056, 0.0796, 0.4815]], "relaxed_in": "r²SCAN+rVV10", "starting_structure": "a guess, made by putting other elements into another crystal's structure, and relaxing or resizing it with learned potentials"}, "values": {"r²SCAN_gap_without_the_coupling_eV": 1.32, "r²SCAN_gap_with_the_coupling_eV": 1.31, "valence_top_at": "near k = (0.33, 0.33, 0.46)", "conduction_bottom_at": "near k = (0, 0, 0.35)", "valence_spin_splitting_meV": 4, "conduction_spin_splitting_meV": 6}, "ground_state": {"method": "r²SCAN+rVV10", "program": "dft", "energy_above_hull_meV_per_atom": 0, "magnetic_order": "none"}, "notes_on_the_results": {"notes": ["Without the coupling, neither edge is a threefold level that lies clear of the other bands, so no split-off energy is given.", "Spins at the valence edge: the band's two branches lie 3.8 meV apart. The edge lies 0.199 Å⁻¹ from L, where time reversal makes them meet, and 24 meV higher than the band there. That is more than the splitting, so the edge has been moved by something else, and no linear coefficient describes it. Close to L the band's branches part by 2αk, with α of 0.07 eV Å roughly along [0 0 1], under 0.05 roughly along [3 2 0], and next to nothing at right angles to both, which doesn't count as the edge's.", "Spins at the conduction edge: the band's two branches lie 6.0 meV apart. The edge lies 0.150 Å⁻¹ from A, where time reversal makes them meet, and 161 meV lower than the band there. That is more than the splitting, so the edge has been moved by something else, and no linear coefficient describes it. Close to A the band's branches part by 2αk, with α of 0.19 eV Å along [0 0 1] and 0.05 across it, which doesn't count as the edge's."]}, "run_times": {"this_property": ["r²SCAN single point (23 atoms, 18 k-points): 28 s on 4 vCPUs (Intel Xeon).", "r²SCAN single point (23 atoms, 72 k-points): 30 s on 16 vCPUs (Intel Xeon).", "r²SCAN single point with band energies, 3 runs (23 atoms, 18 k-points): from 36 s (bands at 34 k-points) to 59 s (bands at 70 k-points) on 16 vCPUs (Intel Xeon), summing to 2.3 min.", "r²SCAN+SOC single point with band energies (23 atoms, 18 k-points, with a search for the band edges over many further k-points): 5.6 min on 16 vCPUs (Intel Xeon).", "Together these used 2.3 vCPU-hours."]}}